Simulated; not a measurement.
{"series": "Capture at the (+2/+1) level of interstitials in bixbyite In₂O₃", "what_changes": "the atom that is put in", "about": "These values are gathered from the members' own records, and the series may have further members that aren't given here. A pair of members is compared in the methods that have both. The methods disagree on it if two put it in opposite orders, each by more than any stated margin, and it's otherwise too close to tell if one is within that margin. Signs are counted likewise. A percentage is null where the mean size is within the margin. Agreement between methods doesn't show that they're right.", "quantities": [{"quantity": "the level above the valence band, in eV", "methods_and_checks": ["DFT, in supercells of 120 to 224 sites, with the screened hybrid HSE06, r²SCAN with 1/ε∞ of exact exchange (DD-r²SCAN), the middle-range hybrid HISS and plain r²SCAN. Each has its own band edges and its own curves, along the line between the two charges' minima. A small v is a vacancy. HSE06's levels passed their lab check, missing 55 measured ones, mostly in Si, Ge and GaN, by 0.13 eV on average (10% of the gap), while HISS's and r²SCAN's failed it. HSE06's differences within a host missed by 0.14 eV, nearly their own mean size, its only three in oxides were about 0.4 eV too shallow, and no gate oxide or silicon nitride was checked."], "members": [{"member": "N_i", "note": "Its own record has further notes.", "HSE06": 2.11, "DD-r²SCAN": 2.38, "HISS": 2.61, "r²SCAN": 1.12}, {"member": "O_i", "note": "Its own record has further notes. It's outside the gap in r²SCAN.", "HSE06": 0.62, "DD-r²SCAN": 0.89, "HISS": 1.05, "r²SCAN": -0.3}], "agreement": {"margin": 0.03, "all methods": {"on_each_member's_sign": {"agree": 1, "disagree": 1}, "on_each_pair's_order": {"agree": 1, "disagree": 0}}, "DD-r²SCAN against HSE06": {"on_each_member's_sign": {"agree": 2, "disagree": 0}, "on_each_pair's_order": {"agree": 1, "disagree": 0}, "mean_difference": 0.27, "mean_absolute_difference_as_percent_of_the_mean_size": 19.8, "mean_absolute_difference_in_changes_between_members_as_percent_of_their_mean_size": 0.0}, "HISS against HSE06": {"on_each_member's_sign": {"agree": 2, "disagree": 0}, "on_each_pair's_order": {"agree": 1, "disagree": 0}, "mean_difference": 0.465, "mean_absolute_difference_as_percent_of_the_mean_size": 34.1, "mean_absolute_difference_in_changes_between_members_as_percent_of_their_mean_size": 4.7}, "r²SCAN against HSE06": {"on_each_member's_sign": {"agree": 1, "disagree": 1}, "on_each_pair's_order": {"agree": 1, "disagree": 0}, "mean_difference": -0.955, "mean_absolute_difference_as_percent_of_the_mean_size": 70.0, "mean_absolute_difference_in_changes_between_members_as_percent_of_their_mean_size": 4.7}}}, {"quantity": "the mean of the two charges' relaxation energies, in eV", "methods_and_checks": ["DFT, in supercells of 120 to 224 sites, with the screened hybrid HSE06, r²SCAN with 1/ε∞ of exact exchange (DD-r²SCAN), the middle-range hybrid HISS and plain r²SCAN. Each has its own band edges and its own curves, along the line between the two charges' minima. A small v is a vacancy. These missed their lab check: 20 in HSE06, mostly in GaN, were too large by 0.17 eV on average (53% of their mean), as an offset and not a factor, though changes within a host were good to 28%."], "members": [{"member": "N_i", "note": "Its own record has further notes. HSE06's, DD-r²SCAN's, HISS's and r²SCAN's rest on an extended curve."}, {"member": "O_i", "note": "Its own record has further notes. HSE06's, DD-r²SCAN's, HISS's and r²SCAN's rest on an extended curve.", "HSE06": 3.03, "DD-r²SCAN": 3.24}]}, {"quantity": "the classical barrier to capturing an electron, in eV, where the level is in the gap and the curves give one under 2.5", "methods_and_checks": ["DFT, in supercells of 120 to 224 sites, with the screened hybrid HSE06, r²SCAN with 1/ε∞ of exact exchange (DD-r²SCAN), the middle-range hybrid HISS and plain r²SCAN. Each has its own band edges and its own curves, along the line between the two charges' minima. A small v is a vacancy. These missed their lab check: half of 16 in HSE06 were 0.12 to 2.3 eV where the measured activation energy is under 0.09, so a high one doesn't show that the real capture is slow."], "members": [{"member": "N_i", "note": "Its own record has further notes. HSE06's is not found, as too few points count. DD-r²SCAN's and HISS's rest on an extended curve."}, {"member": "O_i", "note": "Its own record has further notes."}]}, {"quantity": "the classical barrier to capturing a hole, in eV, where the level is in the gap and the curves give one under 2.5", "methods_and_checks": ["DFT, in supercells of 120 to 224 sites, with the screened hybrid HSE06, r²SCAN with 1/ε∞ of exact exchange (DD-r²SCAN), the middle-range hybrid HISS and plain r²SCAN. Each has its own band edges and its own curves, along the line between the two charges' minima. A small v is a vacancy. These missed their lab check: half of 16 in HSE06 were 0.12 to 2.3 eV where the measured activation energy is under 0.09, so a high one doesn't show that the real capture is slow."], "members": [{"member": "N_i", "note": "Its own record has further notes. HSE06's, DD-r²SCAN's, HISS's and r²SCAN's rest on an extended curve."}, {"member": "O_i", "note": "Its own record has further notes."}]}]}